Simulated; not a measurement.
{"formula": "LaAg2Ga2", "space_group": "P4/nmm", "property": "Bader charges", "method": {"name": "r²SCAN, with Bader's analysis of the density", "program": "our DFT code", "known_error": "In our tests on over 100 crystals, our DFT code's and VASP's mean charges of an element differed by 0.01 e in the median, and by about 0.3 e at most, in perchlorates, where our DFT code's match a calculation with all the electrons."}, "notes": ["Sites are numbered by element in the order of the structure's list, and are given only where an element's atoms differ by 0.05 e or more.", "A Bader charge is not an oxidation state: in a salt it's usually smaller, and in an alloy it also counts how the atoms share the space.", "Our own script averages the atoms' charges, and gives any maximum of the density on a bond between two like atoms of a non-metal or metalloid to those atoms.", "Electrons between the atoms, as in an electride, count as an atom's unless the density has a maximum there."], "caution": "The crystal's structure or ground state is in some doubt; see the notes after the results.", "values": {"mean_charges_e": {"La": 1.57, "Ag": -0.69, "Ga": -0.1}, "charges_of_unlike_sites_e": {"Ag1": -0.55, "Ag2": -0.83, "Ga1": -0.05, "Ga2": -0.15}, "mean_basin_volumes_Å3": {"La": 23.4, "Ag": 22.4, "Ga": 18.8}}, "structure": {"origin_choice": 2, "cell": {"a": 4.434, "c": 10.764}, "sites": [["La", "2c", 0.25, 0.25, 0.2519], ["Ag", "2a", 0.75, 0.25, 0], ["Ag", "2c", 0.25, 0.25, 0.6305], ["Ga", "2b", 0.75, 0.25, 0.5], ["Ga", "2c", 0.25, 0.25, 0.8671]], "relaxed_in": "r²SCAN", "starting_structure": "a calculated one from the Open Quantum Materials Database"}, "ground_state": {"method": "r²SCAN", "program": "our DFT code", "energy_above_hull_meV_per_atom": 72, "magnetic_order": "none"}, "notes_on_the_results": {"notes": ["The remaining notes are on the crystal's structure and ground state.", "Another structure of this formula, one from Alexandria in space group I4/mmm, lies 38 meV per atom below the crystal."]}, "run_times": {"this_property": ["Our DFT code, r²SCAN single point with Bader charges (10 atoms, 432 k-points): 47 s on 4 vCPUs (Intel Xeon)."]}}